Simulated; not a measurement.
{"formula": "La3Pd3Ga8", "space_group": "Immm", "property": "plasma frequency and Fermi velocity", "method": {"name": "r²SCAN", "program": "The DFT code and BoltzTraP2 26.3.1", "known_error": "In our tests on 28 metals, its plasma frequencies missed the measured ones by 13% in the median and were mostly too high, most of all in the magnets Fe and FeSn, at 1.7 and 2.6 times the measured."}, "notes": ["BoltzTraP2 interpolated the bands from 6538 irreducible k-points. The sums over the Fermi surface are at 300 K, without spin–orbit coupling. The plasma frequency is Drude's, unscreened. All electrons are taken to have one mean free path λ, which isn't calculated. Correlations that make electrons heavier are left out."], "values": {"plasma_frequency_eV": 2.73, "rms_fermi_velocity_1e5_m_per_s": 3.64, "resistivity_times_mean_free_path_1e-16_ohm_m2": 27.8, "lowest_plasma_frequency_eV": 2.5, "highest_plasma_frequency_eV": 3.01, "resistivity_times_mean_free_path_along_best_axis_1e-16_ohm_m2": 24.7, "resistivity_times_mean_free_path_along_worst_axis_1e-16_ohm_m2": 31.6}, "structure": {"cell": {"a": 4.352, "b": 9.93, "c": 12.695}, "sites": [["La", "2a", 0, 0, 0], ["La", "4i", 0, 0, 0.3181], ["Pd", "2d", 0.5, 0, 0.5], ["Pd", "4h", 0, 0.2202, 0.5], ["Ga", "8l", 0, 0.2786, 0.1281], ["Ga", "8l", 0, 0.3671, 0.3327]], "relaxed_in": "r²SCAN", "starting_structure": "a calculated one from the Alexandria database"}, "ground_state": {"method": "r²SCAN", "program": "dft", "energy_above_hull_meV_per_atom": 61, "magnetic_order": "none"}, "notes_on_the_results": {"notes": ["The plasma frequency is 3.01 eV along a, 2.64 along b and 2.50 along c, with a root mean square of 2.73. On their own k-mesh, these sums have 0.42 states per eV and atom at the Fermi level.", "The resistivity times λ is 24.7 × 10⁻¹⁶ Ω m² along a, 27.8 along b and 31.6 along c, with a harmonic mean of 27.8."]}, "run_times": {"this_property": ["r²SCAN single point with band energies, 16 runs (14 atoms, 160 k-points): from 13 s (bands at 54 k-points) to 79 s (bands at 1,308 k-points) on 16 vCPUs (AMD EPYC), summing to 13 min.", "BoltzTraP2, band interpolation and Boltzmann transport, 5 runs (14 atoms, 5 bands): from 3 s (54 irreducible k-points) to 32 s (2,392 irreducible k-points) on 4 vCPUs (AMD EPYC), summing to 46 s.", "BoltzTraP2, band interpolation and Boltzmann transport (14 atoms, 5 bands, 6,538 irreducible k-points): 3.0 min on 32 vCPUs (AMD EPYC).", "Together these used 5.1 vCPU-hours."]}}